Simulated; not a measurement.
{"formula": "Ca2SnSe3", "space_group": "P-3m1", "property": "relaxed structure and formation energy", "method": {"name": "r²SCAN+rVV10", "program": "dft"}, "notes": ["A learned potential took the relaxation's first steps, and DFT finished it. No distortion of lower symmetry was looked for, except any that an order of spins or orbitals brings, so the crystal may be unstable against one.", "The values with spin–orbit coupling rest on a further run, with no atom moved. All the others leave it out.", "The hull is built from a list of measured and predicted phases of these elements, in the same method. Most of those were relaxed by a learned potential and then loosely by DFT, which in a few left the potential's cell as it was.", "A label such as Se1 counts that element's sites, in the structure's order.", "The formation energy is relative to fcc Ca, grey Sn and trigonal Se.", "Our list of phases has no other structure of this formula, so none was compared.", "The gap in r²SCAN+rVV10 is typically 20 to 30% too narrow, by our tests."], "structure": {"cell": {"a": 4.199, "c": 10.391}, "sites": [["Ca", "2d", "1/3", "2/3", 0.3366], ["Sn", "1a", 0, 0, 0], ["Se", "1b", 0, 0, 0.5], ["Se", "2d", "1/3", "2/3", 0.8265]], "relaxed_in": "r²SCAN+rVV10", "before_relaxation": {"source": "a calculated one from the Open Quantum Materials Database", "space_group": "P-3m1", "cell": {"a": 4.247, "c": 10.462}, "sites": [["Ca", "2d", "1/3", "2/3", 0.3359], ["Sn", "1a", 0, 0, 0], ["Se", "1b", 0, 0, 0.5], ["Se", "2d", "1/3", "2/3", 0.8264]]}}, "values": {"formation_energy_eV_per_atom": -1.669, "energy_above_hull_meV_per_atom": 48, "cohesive_energy_eV_per_atom": 4.34, "band_gap_eV": 1.61, "gap_is_direct": true, "least_direct_gap_eV": 1.61, "density_g_per_cm3": 4.56, "volume_Å3_per_atom": 26.44, "magnetic_order": "none", "formation_energy_with_spin_orbit_eV_per_atom": -1.663, "band_gap_with_spin_orbit_eV": 1.55, "least_direct_gap_with_spin_orbit_eV": 1.55, "dimensions_of_bonding": 3, "is_polar": false, "nearest_neighbours_Å": {"Ca–Se": 2.96, "Sn–Se": 3.02}, "neighbours": {"Ca": "6 Se at 2.96 Å [CaSe₆ octahedron]", "Sn": "6 Se at 3.02 Å [SnSe₆ octahedron]", "Se1": "6 Ca at 2.96 Å", "Se2": "3 Ca at 2.96 Å and 3 Sn at 3.02 Å"}, "lowest_mixture_of_other_formulas": [{"formula": "CaSe", "space_group": "Fm-3m", "share_of_atoms": 0.667, "formation_energy_eV_per_atom": -2.337, "structure_is_from": "the Materials Project"}, {"formula": "SnSe", "space_group": "Pnma", "share_of_atoms": 0.333, "formation_energy_eV_per_atom": -0.478, "structure_is_from": "the Materials Project"}], "energy_above_that_mixture_meV_per_atom": 48}, "notes_on_the_results": {"notes": ["Through its 6 Se, Ca shares edges with 9 Ca and 3 Sn, and corners with 3 Ca (Ca–Se–Ca 180°) and 3 Sn. Through its 6 Se, Sn shares edges with 6 Ca and 6 Sn, and corners with 6 Ca.", "No moments survive from a start with parallel spins.", "The band gap is direct, at A."], "on_the_method": {"known_error": "On compounds with a large volume per atom in our tests, it missed measured formation enthalpies by 0.06 eV per atom and volumes by 1.7% on average. Its competing phases and elements may have used any of our builds. Put on one zero, their energies agreed within 0.13 meV per atom in nine of ten, but about one magnetic run in fifty ended in another state."}}, "run_times": {"relaxation_and_ground_state": ["The learned potential PET-MAD, first guess at the structure, which DFT may not use (6 atoms): 10 s on 4 vCPUs (AMD EPYC).", "r²SCAN+rVV10 single point, 3 runs (6 atoms): from 5 s (50 k-points) to 16 s (72 k-points, spin-polarised) on 4 vCPUs (Intel Xeon), summing to 32 s.", "r²SCAN+rVV10 relaxation (6 atoms, 72 k-points, 5 steps): 15 s on 4 vCPUs (Intel Xeon).", "r²SCAN+rVV10 single point with band energies, 2 runs (6 atoms, 72 k-points): 9 s (bands at 4 k-points) and 15 s (bands at 58 k-points) on 4 vCPUs (Intel Xeon).", "r²SCAN+rVV10+SOC single point with band energies (6 atoms, 50 k-points, bands at 7 k-points): 15 s on 4 vCPUs (Intel Xeon).", "Together these used 6.4 vCPU-minutes."]}}